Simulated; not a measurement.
{"formula": "MgHf3Pd4", "space_group": "P4/mmm", "property": "orbital make-up of the electronic states", "method": {"name": "r²SCAN, with Löwdin's projections of the states", "program": "our DFT code", "known_error": "In our tests on 61 crystals, our DFT code and VASP agreed within 0.05 eV on a centre and 1 point on a share nine times in ten, but another choice of orbitals often changes a share by 10 to 60% of itself, and typically moves a centre by 0.1 eV, or by 0.3 for an early metal's d and 0.7 for a metal's p."}, "notes": ["Our DFT code projects the states on free atoms' orbitals, made orthogonal by Löwdin's method, and our own script averages over energy, so counts and shares are approximate.", "A shell's centre is the mean energy of the middle 80% of its filled states, over all its element's atoms, and its marks are the means around their 10% and 90% points. Its count includes its share of the bonds, so a formally empty shell has one too.", "Energies are from the Fermi level, and states are counted down to −12 eV, or −17 for Hf 5d. A shell may have gaps between its marks, so its centre is a mean and needn't be a level. Weight in a distant band can pull a mark far out, and the centre too.", "Densities of states are of both spins, and are converged to about 5%, except beside narrow peaks and in dips. Those at the Fermi level are averaged over about 0.1 eV, so beside a steep edge they take in its tail.", "The rest of the states lies in shells that aren't named, such as most elements' outer s, or in no orbital, as between the atoms. Most metals' empty p shells aren't projected on, so their neighbours' counts and shares take in part of that weight.", "These states are calculated without spin–orbit coupling, which would split Hf 5d."], "values": {"filled_shells": {"Hf 5d": {"electrons_per_atom": 2.9, "centre_eV": -2.87, "lower_mark_eV": -5.2, "upper_mark_eV": -0.3}, "Pd 4d": {"electrons_per_atom": 9.2, "centre_eV": -3.96, "lower_mark_eV": -5.1, "upper_mark_eV": -2.5}}, "states_at_the_fermi_level_per_eV_per_atom": 0.74, "mean_states_per_eV_per_atom_in_ranges_from_the_fermi_level": {"−1.5 to 0 eV": 0.53, "−0.3 to 0 eV": 0.66, "0 to 0.3 eV": 0.82, "0 to 1.5 eV": 0.81}, "shares_at_the_fermi_level_percent": {"Hf 5d": 58, "Pd 4d": 18, "the rest": 23}, "states_at_the_fermi_level_per_eV_per_atom_of_its_element": {"Hf 5d": 1.15, "Pd 4d": 0.27}}, "structure": {"cell": {"a": 4.686, "c": 6.457}, "sites": [["Mg", "1a", 0, 0, 0], ["Hf", "1b", 0, 0, 0.5], ["Hf", "1c", 0.5, 0.5, 0], ["Hf", "1d", 0.5, 0.5, 0.5], ["Pd", "4i", 0, 0.5, 0.2549]], "relaxed_in": "r²SCAN", "starting_structure": "a calculated one from the Alexandria database"}, "ground_state": {"method": "r²SCAN", "program": "our DFT code", "energy_above_hull_meV_per_atom": 58, "magnetic_order": "none"}, "notes_on_the_results": {"notes": ["Within 1.5 eV of the Fermi level the density of states, per eV and atom and averaged over about 0.1 eV, is highest (0.99) at +0.50 eV. Within 1.5 eV of the Fermi level it is lowest (0.30) at −1.45 eV."]}, "run_times": {"this_property": ["Our DFT code, r²SCAN single point with density of states (8 atoms, 384 k-points, 1,960-point k-mesh for the density of states): 20 s on 16 vCPUs (AMD EPYC)."]}}